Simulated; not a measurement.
{"conductor": "Mo (bcc)", "space_group": "Im-3m (229)", "shape": "a free-standing wire along [100]", "atoms_in_the_bare_cut's_repeat": "Mo9", "nominal_diameter_nm_at_r²SCAN's_lattice": 0.75, "series": ["The wires of Mo (bcc) along [100]", "Conductors' bare wires of about 0.8 nm in diameter"], "about": "The ballistic conductance counts the channels that are open along the current, with the atoms at rest. It's the most that this perfect periodic structure could pass, with ideal contacts, and isn't a resistivity: a real line conducts far less once it's longer than a mean free path, and roughness can scatter its surface's states most.", "method": "Plane-wave PAW DFT in VASP, in r²SCAN, PBEsol, RPBE and PBEsol+SOC, at 450 eV, with the datasets Mo_pv, about 11 Å of vacuum and no dipole correction. The structure is r²SCAN's, and in PBEsol and RPBE it's scaled evenly to that method's own bulk volume, without being relaxed again. PBEsol+SOC adds spin–orbit coupling to PBEsol's converged potential, without further self-consistency. The self-consistent run, which gives the work function, has a Gaussian smearing of 0.06 eV, and k-points that span 60 Å or more. In its fixed potential we took the bands and their slopes at 92 k-points in r²SCAN, on a mesh that is 5 times as fine near the Fermi level. Our own script then continued each level linearly across its cell of that mesh, found the chemical potential at 300 K, and averaged the number of open channels over the electrons' energies. The bulk's values are calculated likewise, along the same direction. The nominal diameter and cross-section are those of a cylinder that holds the conductor's atoms at the bulk's mean volume for an atom. The excess energy is at 0 K, over as much of the bulk crystal as its atoms make. 1 fΩ m² is 10⁻¹⁵ Ω m², and one quantum is 77.5 µS.", "structure_found_by": "Of the round cuts of about this diameter through the crystal, we took the one that breaks the fewest bonds for its girth, by a count of bonds and not by DFT. It keeps r²SCAN's bulk lattice along its axis, in the shortest repeat. PBEsol relaxed all its atoms, both as cut and from a shaken start with no symmetry. The shaken one ended no lower, to within 5 meV, so r²SCAN then relaxed the other. Longer repeats and other packings weren't searched, so it needn't be the lowest form, and a real wire might reconstruct or break up. r²SCAN's relaxation has 0.1 eV of smearing, and k-points that span 40 Å or more. With those it also tried a start with parallel moments and one with mixed signs. No moment of 0.1 μB stayed that lowers the cell by 3 meV. r²SCAN's final run at that structure had no spin and a conductance along [100] of 2.43 per fΩ m². Another start ended 17 meV lower, with a largest moment of 0.45 μB and a conductance along [100] of 1.9 per fΩ m². On k-points that span 150 Å, a new start gained 10.9 meV at best. We then relaxed it once more, from that other start, with those k-points and the final run's smearing, and with each stage taking the last one's density. It then lay 11 meV below the first of those two states. The results are all at this last structure, where the other methods start from its moments, and take a start from larger ones only if it ends over 3 meV lower. Another magnetic order may be lower still.", "tests": "Our sums gave free electrons' exact conductance within 1% in one, two and three dimensions, but they can miscount at a node or a small gap, usually upwards, unless the mesh there is very fine. Several metals' bulk conductances are within about 1% of those that a second code, our DFT code, gave by another method, and CoSi's and CuAl2's within 3%. A finer mesh moved most tested bulks' by at most about 1%. In six wires, of Cu, Ru, Mo, NiAl, CoSi and NbAs, a cutoff of 600 eV, 5 Å more vacuum or denser k-points in the self-consistent run moved r²SCAN's conductance by at most 1.3%, its excess energy by 0.2% and its work function by 0.09 eV (2%). Two other settings matter more. ", "lab_check": "The conductance hasn't been checked against measurements. The work functions missed our check, on 24 clean faces of ten elements, in films of 1.5 nm or more, against Derry, Kern and Worth's recommended values (as arXiv:1902.07811 quotes them). On average r²SCAN's were 0.28 eV (5.9%) off, PBEsol's 0.20 eV (4.2%) and RPBE's 0.41 eV (8.7%), mostly too low, where our mark was 5%. Their changes between faces were 38 to 43% off, against a mark of 35%, though about 89% had the right sign.", "doubts": ["Some of these results are doubtful; see the notes after them."], "results": {"r²SCAN": {"ballistic_conductance_along": {"[100]": {"in_quanta_of_2e2_over_h": 10.9, "per_area_of_the_cross_section_per_fOhm_m2": 1.89, "the_bulk's_per_fOhm_m2": 1.23, "over_the_bulk's": 1.53, "quanta_with_the_chemical_potential_shifted_by_eV": {"-0.2": 11.3, "-0.1": 11.4, "+0.1": 10.2, "+0.2": 7.78}, "percent_in_the_up_spin": 51, "conductivity_over_the_bulk's_if_all_states_had_one_lifetime": 1.16}}, "density_of_states_at_the_chemical_potential_per_eV_and_atom_of_the_conductor": 1.07, "the_bulk's_density_of_states": 0.543, "work_function_eV": 3.95, "excess_energy_eV_per_atom": 1.647, "excess_energy_per_nominal_surface_J_m2": 3.17, "moments_in_the_atoms'_spheres_muB": {"least": -0.28, "most": 0.46, "sum": 0.89}}, "PBEsol": {"lengths_scaled_by": 0.992, "ballistic_conductance_along": {"[100]": {"in_quanta_of_2e2_over_h": 14.8, "per_area_of_the_cross_section_per_fOhm_m2": 2.61, "the_bulk's_per_fOhm_m2": 1.31, "over_the_bulk's": 1.99, "quanta_with_the_chemical_potential_shifted_by_eV": {"-0.2": 11.9, "-0.1": 13.5, "+0.1": 11.9, "+0.2": 10.4}, "conductivity_over_the_bulk's_if_all_states_had_one_lifetime": 1.42}}, "density_of_states_at_the_chemical_potential_per_eV_and_atom_of_the_conductor": 1.45, "the_bulk's_density_of_states": 0.584, "work_function_eV": 4.07, "excess_energy_eV_per_atom": 1.679, "excess_energy_per_nominal_surface_J_m2": 3.29, "moments_in_the_atoms'_spheres_muB": "none"}, "RPBE": {"lengths_scaled_by": 1.0062, "ballistic_conductance_along": {"[100]": {"in_quanta_of_2e2_over_h": 14.0, "per_area_of_the_cross_section_per_fOhm_m2": 2.39, "the_bulk's_per_fOhm_m2": 1.25, "over_the_bulk's": 1.92, "quanta_with_the_chemical_potential_shifted_by_eV": {"-0.2": 12.0, "-0.1": 13.0, "+0.1": 12.0, "+0.2": 9.35}, "conductivity_over_the_bulk's_if_all_states_had_one_lifetime": 1.36}}, "density_of_states_at_the_chemical_potential_per_eV_and_atom_of_the_conductor": 1.5, "the_bulk's_density_of_states": 0.602, "work_function_eV": 3.84, "excess_energy_eV_per_atom": 1.443, "excess_energy_per_nominal_surface_J_m2": 2.75, "moments_in_the_atoms'_spheres_muB": "none"}, "PBEsol+SOC": {"lengths_scaled_by": 0.992, "ballistic_conductance_along": {"[100]": {"in_quanta_of_2e2_over_h": 14.6, "per_area_of_the_cross_section_per_fOhm_m2": 2.58, "the_bulk's_per_fOhm_m2": 1.3, "over_the_bulk's": 1.99, "quanta_with_the_chemical_potential_shifted_by_eV": {"-0.2": 11.2, "-0.1": 12.8, "+0.1": 11.9, "+0.2": 9.43}, "conductivity_over_the_bulk's_if_all_states_had_one_lifetime": 1.4}}, "density_of_states_at_the_chemical_potential_per_eV_and_atom_of_the_conductor": 1.47, "the_bulk's_density_of_states": 0.583}}, "agreement_on_the_conductance_per_area": {"[100]": {"range_across_methods_as_percent_of_their_mean": 30, "it_is": "above the bulk's in every method"}}, "inside_the_wire": {"about": "In r²SCAN. The shares of the conductance along [100] weigh each state by its projections on the atoms' spheres, which favour d orbitals.", "a_bond_joins_atoms_of_the_ideal_cut_within_A": 3.28, "percent_of_the_bulk's_bonds_lost": 35, "mean_change_in_a_bond's_length_percent": -3.4, "widest_distance_across_between_nuclei_A": 5.7, "percent_of_atoms_that_lost_a_bond": 89, "percent_of_the_conductance_on_those": 91}, "structure_in_r²SCAN": {"repeat_A": [[3.1541, 0.0, 0.0]], "currents'_directions": {"[100]": [1.0, 0.0, 0.0]}, "atoms_A": [["Mo", 0.0, 4.325, 7.491], ["Mo", 1.577, 6.54, 7.491], ["Mo", 1.577, 4.325, 9.707], ["Mo", 1.577, 4.325, 5.276], ["Mo", 1.577, 2.11, 7.491], ["Mo", 0.0, 6.346, 9.512], ["Mo", 0.0, 6.346, 5.471], ["Mo", 0.0, 2.304, 9.512], ["Mo", 0.0, 2.304, 5.471]], "their_moments_muB": [0.17, -0.28, -0.28, -0.28, -0.28, 0.46, 0.46, 0.46, 0.46]}, "notes_on_the_results": {"doubts": ["It has moments in r²SCAN, unlike the bulk in these runs. r²SCAN tends to overestimate a metal's moments, so they may be too large or spurious.", "The methods differ by over half on the largest moment, which is part of their spread.", "In r²SCAN two starts ended in different states of the spins, and this is the lowest that we found."]}, "run_times": ["r²SCAN relaxation of a bulk crystal, in VASP, 2 runs (1 atoms): 13 to 24 s each on 16 vCPUs (AMD EPYC).", "r²SCAN bands of a bulk crystal, in VASP (1 atoms): 185 s on 16 vCPUs (AMD EPYC).", "PBEsol relaxation of a bulk crystal, in VASP, 2 runs (1 atoms): 6 to 12 s each on 16 vCPUs (AMD EPYC).", "PBEsol bands of a bulk crystal, in VASP (1 atoms): 104 s on 16 vCPUs (AMD EPYC).", "RPBE relaxation of a bulk crystal, in VASP, 2 runs (1 atoms): 9 to 10 s each on 16 vCPUs (AMD EPYC).", "RPBE bands of a bulk crystal, in VASP (1 atoms): 79 s on 16 vCPUs (AMD EPYC).", "PBEsol bands with spin–orbit coupling of a bulk crystal, in VASP (1 atoms): 336 s on 16 vCPUs (AMD EPYC).", "PBEsol relaxation of a wire, in VASP, 2 runs (9 atoms): 70 to 145 s each on 16 vCPUs (AMD EPYC, Intel Xeon).", "r²SCAN relaxation of a wire, in VASP (9 atoms): 149 s on 16 vCPUs (Intel Xeon).", "r²SCAN single point of a wire, in VASP, 7 runs (9 atoms): 187 to 2,869 s each on 16 vCPUs (AMD EPYC, Intel Xeon).", "r²SCAN bands of a wire, in VASP, 2 runs (9 atoms): 1,121 to 2,626 s each on 16 vCPUs (AMD EPYC, Intel Xeon).", "r²SCAN single point of a bulk crystal, in VASP (1 atoms): 33 s on 16 vCPUs (AMD EPYC).", "PBEsol bands of a wire, in VASP, 2 runs (9 atoms): 532 to 872 s each on 16 vCPUs (AMD EPYC, Intel Xeon).", "PBEsol single point of a bulk crystal, in VASP (1 atoms): 22 s on 16 vCPUs (AMD EPYC).", "RPBE bands of a wire, in VASP, 2 runs (9 atoms): 699 to 1,635 s each on 16 vCPUs (AMD EPYC).", "RPBE single point of a bulk crystal, in VASP (1 atoms): 13 s on 16 vCPUs (AMD EPYC).", "PBEsol bands with spin–orbit coupling of a wire, in VASP, 2 runs (9 atoms): 2,140 to 3,022 s each on 16 vCPUs (AMD EPYC, Intel Xeon).", "r²SCAN relaxation and then bands of a wire, in VASP (9 atoms): 3,850 s on 16 vCPUs (Intel Xeon).", "PBEsol single point of a wire, in VASP (9 atoms): 147 s on 16 vCPUs (AMD EPYC).", "RPBE single point of a wire, in VASP (9 atoms): 144 s on 16 vCPUs (AMD EPYC)."]}